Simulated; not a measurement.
{"formula": "ErPdTl", "space_group": "P-62m", "property": "surface energy and work function", "of": {"face": "(1 1 -2 1)", "terminations": ["half a plane of Pd, with Tl at 0.12 Å beneath it as cut", "half a plane of Pd, with 2 Pd at 1.33 Å beneath it as cut"]}, "method": {"name": "r²SCAN on a slab", "program": "our DFT code", "known_error": "In our r²SCAN tests, work functions were 0.2 eV too low on average and up to 0.7 (37 faces of 16 crystals), and five elements' mean surface energies within 21% of measurement; compounds' are untested."}, "notes": ["The surface stress is rough: in our test on one face of a metal, it went from 0.8 to 1.9 N/m with the mesh and the thickness.", "The cut leaves half of one plane on each side, and a face that ends in a whole plane can have very different values.", "The cut breaks 12.4 Er–Tl (3.15 to 3.31 Å), 10.3 Er–Pd (3.01 to 3.13 Å), 8.3 Pd–Tl (2.80 to 2.88 Å) and 4.1 Er–Er (3.65 Å) bonds per nm², for the two new faces together.", "The slab's two sides differ, so its energy and stress are their means, and any pair of numbers is in the order of the terminations.", "The slab is bare and stoichiometric. A learned potential (PET-OMat) chose its cut and starting positions, from which r²SCAN relaxed it, with its middle held. A reconstruction may have been missed, and no other thickness was tried.", "The values leave out spin–orbit coupling.", "The remaining notes are on the crystal's structure and ground state.", "Er is calculated as trivalent, with its 4f electrons held in the core, so their moment and levels are left out. Its PAW file is pslibrary's, regenerated with an added f projector that was set by agreement with VASP.", "The ground state's values with spin–orbit coupling are our DFT code's without it, plus the changes that VASP finds in r²SCAN, since our DFT code can't add it with our PAW files that hold 4f electrons in the core."], "caution": "The crystal's structure or ground state is in some doubt; see the notes after the results.", "values": {"mean_surface_energy_J_per_m2": 1.1, "work_function_eV": [3.95, 3.72], "mean_tensile_surface_stress_averaged_over_directions_N_per_m": 1.0, "outer_atoms_move_out_from_slab_middle_A": [{"Pd": -0.18}, {"Pd": -0.16}]}, "structure": {"cell": {"a": 7.827, "c": 3.647}, "sites": [["Er", "3f", 0.3995, 0, 0], ["Pd", "1a", 0, 0, 0], ["Pd", "2d", "1/3", "2/3", 0.5], ["Tl", "3g", 0.7278, 0, 0.5]], "relaxed_in": "r²SCAN", "starting_structure": "a measured one from the Crystallography Open Database", "slab": {"atoms": 72, "thickness_A": 10.7, "surface_cell": {"a": 8.63, "b": 17.27, "gamma": 76.6}}}, "ground_state": {"method": "r²SCAN", "program": "our DFT code", "energy_above_hull_meV_per_atom": 0, "magnetic_order_without_4f_moments": "none"}, "notes_on_the_results": {"notes": ["Another cut of this face gives 1.05 J/m², as the mean of its two sides.", "The remaining notes are on the crystal's structure and ground state.", "Learned potentials relaxed some other structures of this formula and put them higher, and DFT didn't calculate them, so one may still be lower."]}, "run_times": {"this_property": ["The learned potential PET-OMat, first guess at the structure, which DFT may not use (9 atoms): 8 s on 4 vCPUs (AMD EPYC).", "The learned potential PET-OMat, screening and relaxations of candidate slabs, 3 runs (at most 112 atoms): from 65 s (1 face) to 3.9 min (10 faces) on 16 vCPUs, summing to 6.1 min.", "Our DFT code, r²SCAN relaxation in a fixed cell, 5 runs (cell with vacuum): from 31 s (27 atoms, 30 k-points, 4 steps) to 6.2 min (72 atoms, 15 k-points, 5 steps) on 16 vCPUs, summing to 14 min.", "Our DFT code, r²SCAN relaxation in a fixed cell (36 atoms, 30 k-points, cell with vacuum, 5 steps): 5.6 min on 4 vCPUs (Intel Xeon 6975P-C).", "Our DFT code, r²SCAN single point, 5 runs: from 97 s (9 atoms, 1,020 k-points) to 8.8 min (36 atoms, 60 k-points, cell with vacuum) on 4 vCPUs, summing to 18 min.", "Our DFT code, r²SCAN single point, 6 runs: from 35 s (18 atoms, 105 k-points, cell with vacuum) to 5.5 min (72 atoms, 28 k-points, cell with vacuum) on 16 vCPUs, summing to 11 min.", "Together these used 9.8 vCPU-hours.", "These runs were for 6 cuts of its faces together."]}}